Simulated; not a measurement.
{"formula": "K2CrCl5·H2O", "space_group": "Pnma", "property": "effective masses", "method": {"name": "r²SCAN+U without spin–orbit coupling or phonons, as the bare bands' conductivity masses, averaged over each edge's carriers at 300 K", "program": "The DFT code and BoltzTraP2 26.3.1"}, "notes": ["A carrier's mass is the harmonic mean over directions.", "The distance to the next band is the least at one k-point, among the states within 0.1 eV of the edge.", "The moments are held in their order, which a real crystal may have lost at 300 K. Another order, even of nearly the same energy, can halve or double a heavy mass.", "These masses can depend strongly on the U, and with the same U two codes differed by a quarter in one of our tests. Real carriers in such a crystal may hop as small polarons, which are left out.", "Coordinates of k are in the reciprocal axes of the conventional cell.", "The remaining notes are on the crystal's structure and ground state.", "In our tests on five chlorides and bromides, the gap in r²SCAN with a U was up to 1.5 eV too narrow.", "r²SCAN+U can choose the wrong magnetic order, or give one to a crystal that really has none."], "caution": "Some of these results are doubtful; see the notes after them.", "values": {"electron_mass_mₑ": 6.1, "electron_masses_by_direction_mₑ": {"along b": 2.4, "along a": 20, "along c": 42}, "electron_density_of_states_mass_mₑ": 5.8, "effective_density_of_conduction_states_at_300_K_per_cm3": 3.5e+20, "conduction_bottom_at": "Γ", "distance_to_the_next_conduction_band_of_its_spin_eV": 0.0, "hole_mass_mₑ": 6.4, "hole_masses_by_direction_mₑ": {"along a": 4.5, "along c": 4.5, "along b": 42}, "hole_density_of_states_mass_mₑ": 7.2, "effective_density_of_valence_states_at_300_K_per_cm3": 4.8e+20, "valence_top_at": "zone-boundary point k = (0, 0, 0.5)", "distance_to_the_next_valence_band_of_its_spin_eV": 0.0}, "structure": {"cell": {"a": 13.546, "b": 9.243, "c": 7.419}, "sites": [["K", "8d", 0.1522, 0.0016, 0.1254], ["Cr", "4c", 0.3948, 0.25, 0.1938], ["O", "4c", 0.0199, 0.25, 0.4519], ["H", "8d", 0.0371, 0.1647, 0.5235], ["Cl", "4c", 0.2521, 0.25, 0.3713], ["Cl", "4c", 0.2993, 0.25, 0.9267], ["Cl", "4c", 0.492, 0.25, 0.4599], ["Cl", "8d", 0.1001, 0.0047, 0.6937]], "relaxed_in": "r²SCAN+U (U = 1 eV on Cr)", "starting_structure": "a calculated one from the Materials Project"}, "ground_state": {"method": "r²SCAN+U", "program": "dft", "energy_above_hull_meV_per_atom": 0, "magnetic_order": "antiferromagnetic"}, "notes_on_the_results": {"notes": ["HSE06 puts the valence top at Γ, so the holes' masses may differ from these."], "on_the_method": {"known_error": "We have no test on magnets or on bands as narrow as its electrons' and holes', whose masses depend strongly on the functional and the U, and whose real carriers often hop as small polarons."}}, "run_times": {"this_property": ["r²SCAN+U single point with band energies, 8 runs (44 atoms, 48 k-points, spin-polarised): from 65 s (bands at 1 k-point) to 7.8 min (bands at 160 k-points) on 16 vCPUs (AMD EPYC), summing to 42 min.", "BoltzTraP2, band interpolation and Boltzmann transport (44 atoms, 40 bands, 264 irreducible k-points): 7 s on 4 vCPUs (AMD EPYC).", "Together these used 11 vCPU-hours."]}}